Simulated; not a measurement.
{"formula": "NaSrNpBr6", "space_group": "P-31c", "property": "refractive index and optical absorption", "method": {"name": "r²SCAN+rVV10 by independent particles, moved to HSE06's gap, without excitons, local fields, phonons or spin–orbit coupling", "program": "dft", "known_error": "We have no test on magnets, and in our tests on 54 other crystals with direct gaps over 1.2 eV, it missed the refractive index measured below the gap by 3% on average."}, "notes": ["In a magnet one shift for all transitions is crude, and those within an ion's own shell, which colour many such crystals, are missing. Its magnetic order, with its orbitals, has less symmetry than the given structure, and so adds to any difference between polarisations. Domains, or warmth, would average that part out. With Np, spin–orbit coupling could lower the edge by anything from almost nothing to about 1.2 eV, and no value from this spectrum is corrected for that. If p, d or f levels of Np form a band edge, spin–orbit coupling mixes them, which can brighten a weak or forbidden transition, though not one that parity forbids, and can shrink the spread between polarisations. r²SCAN+rVV10 misplaces the f levels of Np, so the transitions from or to them are unreliable.", "Spin–orbit coupling, which is left out, splits a partly filled f shell, and may change the gap and this spectrum markedly.", "The onsets share the error of HSE06's gap. We have no test on such magnets, and in our tests on four magnetic dioxides of actinides HSE06 missed the measured gap by 0.3 eV on average.", "The remaining notes are on the crystal's structure and ground state.", "A partly filled 5f shell has several states in r²SCAN, and a calculation can end in one that is up to 0.1 eV per atom above the lowest, with another gap and another ranking of the magnetic orders.", "The ground state's moments on neptunium are the spins alone, without the orbital moments that spin–orbit coupling brings. The real moments on neptunium, and their order, may be quite different, or they may vanish.", "r²SCAN puts the filled 5f levels of neptunium too high and the empty ones too low, so the real gap may be much wider than r²SCAN's, as it was by 1.5 to 2 eV in our tests of three dioxides.", "With spin–orbit coupling a gap in r²SCAN+rVV10 is usually too narrow, so it needn't be nearer the real one than the gap without.", "r²SCAN+rVV10 can choose the wrong magnetic order, or give one to a crystal that really has none."], "caution": "Some of these results are doubtful; see the notes after them.", "structure": {"cell": {"a": 7.354, "c": 13.174}, "sites": [["Na", "2c", "1/3", "2/3", 0.25], ["Sr", "2b", 0, 0, 0], ["Np", "2d", "2/3", "1/3", 0.25], ["Br", "12i", 0.0019, 0.348, 0.6261]], "relaxed_in": "r²SCAN+rVV10", "starting_structure": "a calculated one from the Alexandria database"}, "values": {"refractive_index_at_long_wavelengths": 1.74, "electronic_permittivity": 3.02, "refractive_index_at_589_nm": 1.76, "refractive_index_at_589_nm_by_polarisation": {"across c": 1.77, "along c": 1.75}, "birefringence_at_long_wavelengths": 0.028, "birefringence_at_589_nm": 0.033, "abbe_number": 37, "onset_of_direct_absorption_at_1_per_μm_eV": 4.93, "onset_above_band_gap_eV": 1.17, "onset_of_direct_absorption_at_10_per_μm_eV": 5.08, "direct_absorption_at_589_nm_per_μm": 0, "efficiency_of_an_ideal_solar_cell_0.5_μm_thick_by_direct_absorption_percent": 0.0}, "ground_state": {"method": "r²SCAN+rVV10", "program": "dft", "energy_above_hull_meV_per_atom": 58, "magnetic_order": "ferromagnetic", "kind_of_order_is_decided_in_this_method": false}, "notes_on_the_results": {"notes": ["Every transition is moved up by 1.88 eV, which makes the least direct gap 3.79 eV, as in HSE06. The band gap in HSE06 is 3.75 eV, and without phonons nothing is absorbed between the two.", "The transition across r²SCAN+rVV10's least direct gap, at Γ, is forbidden or nearly so: its Kane energy 2|p|²/m is under 0.01 eV. No transition at that point up to 3.0 eV higher has a mean Kane energy of 1 eV.", "Direct absorption that is under 1 per μm, but can still matter in a thick piece, begins at the least direct gap of 3.79 eV.", "Some polarisation reaches 1 per μm at 4.87 eV, and at 5.03 eV all of them do, a spread of 0.16 eV. By axis, it is first reached at 4.91 eV across c and 4.98 eV along c.", "Up to 11 eV, the mean ε₂, smoothed by 0.1 eV, has peaks of 1.5 at 5.3 eV, 3.9 at 8.2 eV and 4.6 at 9.3 eV.", "The order of its spins splits polarisations that the given structure makes alike, so the spread of the onsets is unsure, and the birefringence may owe something to that order.", "The remaining notes are on the crystal's structure and ground state.", "The magnetic order is undecided, since the lowest states are too close to rank with confidence.", "A distortion to a lower symmetry strains the crystal by up to 0.8% and shifts atoms by up to 0.03 Å, which is averaged out in the structure that is given."]}, "run_times": {"this_property": ["HSE06 single point with band energies, 2 runs (18 atoms, 18 k-points, bands at 4 k-points, spin-polarised): 4.2 to 10 min each on 32 vCPUs.", "PBEsol+U single point, 3 runs (18 atoms, 4 k-points, spin-polarised): 20 s to 2.6 min each on 4 vCPUs (Intel Xeon), summing to 3.6 min.", "PBEsol+U search for the lowest filling of the orbitals (18 atoms, 4 k-points, spin-polarised, light settings): 4.9 min on 4 vCPUs (Intel Xeon).", "r²SCAN+rVV10 single point with independent-particle optics, 2 runs (18 atoms, 60 k-points, spin-polarised): 2.6 min (1 k-point for the optics, 70 empty bands) and 24 min (140 empty bands, k·p interpolation between the k-points) on 16 vCPUs (Intel Xeon).", "Together these used 15 vCPU-hours."]}}